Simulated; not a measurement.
{"formula": "Nd2Zr2O7", "space_group": "Fd-3m", "property": "the optical frequencies, with the atoms that move in each", "method": {"name": "lattice dynamics at Γ, starting from the crystal as relaxed in r²SCAN+rVV10", "program": "our DFT code", "run_in": "r²SCAN+rVV10", "as_run": ["Our DFT code calculated the vibrations at Γ from displacements in r²SCAN+rVV10, for the relaxed crystal."], "in_general": "The harmonic frequencies at the zone centre of the primitive cell are calculated in the ground state's own method and magnetic order, for a metal or an insulator. They leave out the longitudinal shift, anharmonicity and the rest of the zone, so they can't show that a crystal is stable. Against 15 or more crystals' measurements, r²SCAN's and HSE06's highest frequency was typically 2 or 3% off, more if soft. Our DFT code gives the force constants, or VASP the forces on displaced atoms, from which our own scripts take them. The scripts impose the crystal's symmetry and the acoustic sum rule, and find the modes.", "caveats": ["Our PAW files hold the 4f electrons of Nd in the core, as those of a trivalent ion, so its 4f moments and levels are left out unless a method treats that shell by name."]}, "notes": ["Our DFT code calculated the vibrations at Γ from displacements in r²SCAN+rVV10, for the relaxed crystal."], "values": {"lowest_optical_vibration_at_Γ_in_cm⁻¹": 52, "highest_vibration_at_Γ_without_the_longitudinal_shift_in_cm⁻¹": 758}, "structure": {"origin_choice": 2, "cell": {"a": 10.681}, "sites": [["Nd", "16c", 0, 0, 0], ["Zr", "16d", 0.5, 0.5, 0.5], ["O", "8a", 0.125, 0.125, 0.125], ["O", "48f", 0.4153, 0.125, 0.125]], "relaxed_in": "r²SCAN+rVV10", "starting_structure": "a measured one from the Crystallography Open Database"}, "notes_on_the_results": {"notes": ["Optical vibrations at Γ in cm⁻¹, each with the element that has the largest share of its kinetic energy: 52 (×3, 99% Nd), 88 (×2, 87% Nd), 97 (×3, 49% Zr), 126 (×3, 83% Nd), 135 (×3, 94% Zr), 137 (×2, 65% O), 194 (×3, 48% Zr), 219 (×3, 94% O), 243 (77% Nd), 254 (×3, 100% O), 292 (×3, 97% O), 295 (90% Zr), 312 (×3, 100% O), 331 (×2, 100% O), 333 (×3, 51% Zr), 363 (85% O), 391 (×2, 59% Zr), 393 (×3, 90% O), 415 (×3, 100% O), 494 (100% O), 503 (×3, 91% O), 537 (×3, 100% O), 566 (×3, 100% O), 571 (×3, 98% O), 758 (×3, 100% O). In a polar crystal these are the transverse frequencies.", "Each element's frequency in cm⁻¹, if one of its atoms moved in every primitive cell, all in step, with the other atoms held, as a root mean square over sites and directions: Nd 142, Zr 239 and O 434. The root mean square of all the frequencies at Γ, with the three acoustic ones as zero, is 366 cm⁻¹."]}, "run_times": {"this_calculation": ["Our DFT code, r²SCAN+rVV10 finite-difference Γ-point phonons with their ground state (22 atoms, 3×3×3 k-mesh): 2.8 min on 16 vCPUs (Intel Xeon)."]}}